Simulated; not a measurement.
{"formula": "VNi3", "space_group": "I4/mmm", "property": "relaxed structure and ground state", "method": {"name": "LAK", "program": "VASP 6.6.1", "in_general": "The crystal is relaxed with density functional theory in VASP, a plane-wave PAW code, using LAK, a meta-GGA functional, with spin. DFT starts from a learned potential's guess (PET-MAD or PET-OMat) where that lies near the starting structure, and from the starting structure too where the guess goes far. A few collinear magnetic orders are tried wherever a moment survives, and the relaxation keeps the starting symmetry unless such an order lowers it. All this is at 0 K, for perfectly ordered crystals, without zero-point energy, spin–orbit coupling, a Hubbard U or long-range dispersion forces. VASP gives the energies, forces and stresses, and our own optimiser moves the atoms and the cell, with the stress corrected for the finite cutoff."}, "values": {"volume_Å3_per_atom": 11.35, "density_g_per_cm3": 8.3, "formation_energy_eV_per_atom": -0.095, "band_gap_eV": 0.0, "magnetic_order": "none"}, "structure": {"cell": {"a": 3.541, "c": 7.242}, "sites": [["V", "2a", 0, 0, 0], ["Ni", "2b", 0, 0, 0.5], ["Ni", "4d", 0, 0.5, 0.25]], "relaxed_in": "LAK", "starting_structure": "a measured one from the Crystallography Open Database", "before_relaxation": {"space_group": "I4/mmm", "cell": {"a": 3.54, "c": 7.22}, "sites": [["V", "2a", 0, 0, 0], ["Ni", "2b", 0, 0, 0.5], ["Ni", "4d", 0, 0.5, 0.25]]}}, "measured": ["Measured at an unlisted temperature: a = 3.540 Å and c = 7.220 Å (High Temp. Alloys: Theory Des., Conf. Proc., page 115, 1984; COD 1537762). The relaxed volume is 0.4% larger."], "notes_on_the_results": {"notes": ["Relaxed VNi₃: space group I4/mmm, 4 atoms in the primitive cell, 11.35 Å³ per atom, 8.30 g/cm³", "Neighbours: V has 12 Ni (4 at 2.50 and 8 at 2.53 Å) [cuboctahedron]. Ni1 has 4 V at 2.50 Å and 8 Ni at 2.53 Å [cuboctahedron]. Ni2 has 8 Ni (4 at 2.50 and 4 at 2.53 Å) and 4 V at 2.53 Å [cuboctahedron]. The shortest V–V distance is 3.54 Å.", "Formation energy: −0.095 eV per atom, from bcc V (space group Im-3m, antiferromagnetic in LAK, unlike the real metal) and ferromagnetic fcc Ni (space group Fm-3m).", "Magnetism: no moments. No lower state came from starting with parallel spins. The first, coarse run had moments, which died in the relaxation.", "Band gap (LAK): none, so it is a metal. The density of states at the Fermi level, averaged over about 0.1 eV, is 0.57 per eV per atom."]}, "run_times": {"this_calculation": ["VASP, LAK single point, 3 runs (4 atoms, light settings): from 60 s (600 k-points) to 4.7 min (600 k-points, spin-polarised) on 4 vCPUs (AMD EPYC), summing to 7.1 min.", "The learned potential PET-OMat, finite-difference Hessian to precondition DFT's relaxation, 3 runs (4 atoms): 6 to 8 s each on 4 vCPUs (AMD EPYC), summing to 21 s.", "VASP, LAK relaxation, 3 runs (4 atoms, 3 steps): from 3.7 min (432 k-points, spin-polarised) to 8.5 min (15×15×15 k-mesh) on 16 vCPUs (AMD EPYC), summing to 16 min.", "VASP, LAK single point with band energies (4 atoms, 972 k-points, bands at 210 k-points): 5.8 min on 4 vCPUs (AMD EPYC).", "Together these used 5.2 vCPU-hours."]}}